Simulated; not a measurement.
{"formula": "Sr4ZnTi3O12", "space_group": "Im-3m", "property": "optical response and colour of a metal", "method": {"name": "r²SCAN", "program": "dft", "known_error": "In our tests on 21 metals, its reflectance near 633 nm missed the measured one by 4 percentage points in the median, but by 19 to 28 in copper, TiN and AuAl₂, and in an earlier test by 38 in VN."}, "notes": ["The spectrum is that of independent particles, without local fields or spin–orbit coupling. The free electrons' damping isn't calculated, but taken as 0.1 eV. The transitions between bands are smeared by 0.1 eV, and their lifetimes, which would smooth peaks and dips, are left out.", "A reflectance is a flat surface's at normal incidence, and the colour is that of its mirror reflection in daylight. They and ε are means over polarisations. The film is free-standing and has that mean ε, and the sunlight is AM1.5G. The sphere is far smaller than the wavelength, and a value for a range is a mean over photon energy. The dip is the lowest clear local minimum from 390 to 750 nm, and its place is only rough.", "These are the figures of the magnetic order that is given, and can change much with that order. The plasma energy and colour can be far off if the moments are false.", "The lowest plasmon is taken as the first energy at which ε₁ rises through zero with an ε₂ under 2, or under 5 if that zero is sharp. The strongest peak of energy loss can lie far higher.", "The remaining notes are on the crystal's structure and ground state.", "r²SCAN can give a metal moments that are too large, or that the real one lacks, and can choose the wrong order."], "caution": "The crystal's structure or ground state is in some doubt; see the notes after the results.", "values": {"unscreened_plasma_energy_of_free_electrons_eV": 2.29, "lowest_plasmon_eV": 1.56, "interband_onset_eV": null, "width_of_clear_window_above_plasmon_eV": 0.0, "reflectance_percent": {"450 nm": 12, "550 nm": 7, "633 nm": 3, "650 nm": 2}, "permittivity_at_633_nm": {"ε1": 1.9, "ε2": 0.37}, "dip_in_reflectance": {"wavelength_nm": 670, "reflectance_percent": 2}, "interband_ε2": {"0.5 eV": 13, "0.75 eV": 5.0, "1 eV": 6.0, "1.25 eV": 3.0, "1.5 eV": 1.2, "2 eV": 0.26, "3 eV": 0.19, "5 eV": 5.1}, "colour_CIELAB": {"L*": 31, "a*": -5, "b*": -16, "C*": 17}, "sunlight_absorbed_by_an_opaque_piece_percent": 74, "daylight_through_a_10_nm_film_percent": 96, "absorption_of_a_small_sphere_in_water_um2_per_um3": {"400 to 700 nm": 1.5, "700 to 1350 nm": 23}, "mean_interband_ε2_from_800_to_2500_nm": 4.6}, "structure": {"cell": {"a": 7.841}, "sites": [["Sr", "8c", 0.25, 0.25, 0.25], ["Zn", "2a", 0, 0, 0], ["Ti", "6b", 0, 0.5, 0.5], ["O", "12d", 0.25, 0, 0.5], ["O", "12e", 0.2567, 0, 0]], "relaxed_in": "r²SCAN", "starting_structure": "a calculated one from the Alexandria database"}, "ground_state": {"method": "r²SCAN", "program": "dft", "energy_above_hull_meV_per_atom": 78, "magnetic_order": "ferromagnetic"}, "notes_on_the_results": {"notes": ["With the transitions between bands, the lowest plasmon lies at 1.56 eV, where the mean ε₁ rises through zero and ε₂, with the free electrons' part, is 1.2.", "Up to 8 eV, the mean ε₂ of the transitions between bands has a local peak of 6.3 at 4.7 eV. It is already over 1 at 0.3 eV, the lowest energy that is looked at, so no onset is given. But it falls under 1 higher up. Counting only energies below 5 eV, it stays there longest from 1.61 eV, and that stretch ends at 3.58 eV. It is over 1 at the plasmon, so no clear window, in which it would stay under 1, opens there.", "Between 0.5 and 5 eV, a small sphere of it in water absorbs with its most prominent peak at 1.32 eV, where its cross-section for each volume is 44 μm² per μm³ and ε is −2.2 + 2.4i. The sphere's plasmon needs ε₁ near −3.5 and a small ε₂.", "The remaining notes are on the crystal's structure and ground state.", "Its largest moments lie on anions, and r²SCAN could have missed a gap that needs a distortion, or an order of the orbitals or charges.", "The ground state's Fermi level lies about 0.6 eV below a gap of about 2.5 eV, with 2 holes between them for every 20 atoms. The crystal's carriers and moments are those of holes in its anions' p bands. A functional without exact exchange spreads such holes too far, and so can a hybrid on the same symmetric structure. A real crystal would probably trap them, on single anions or in bonds between two, and not be a magnetic metal."]}, "run_times": {"this_property": ["r²SCAN single point with independent-particle optics (20 atoms, 8×8×8 k-mesh, 194 bands, k·p interpolation between the k-points, spin-polarised): 48 s on 16 vCPUs (AMD EPYC)."]}}